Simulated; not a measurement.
{"formula": "FeGe(OH)6", "space_group": "P1", "property": "cell", "units": {"volume": "Å³ per atom"}, "notes": ["A calculated cell leaves out zero-point and thermal expansion, unless its method names them.", "The real crystal is in P4₂/n, with its H disordered. This is an ordered model of it.", "The ground states with a U are in PBE+U (U = 3.5 eV on Fe) and r²SCAN+U (U = 2.5 eV on Fe).", "Each ground state has the lowest of a few collinear magnetic orders, which needn't be the real crystal's.", "A method without structure_from relaxed the crystal itself. Its time sums all of its runs on this crystal, with any search of magnetic orders. A method with structure_from starts from that ground state, whose runs its time leaves out, and so does one with relaxed_again_from, which then relaxes the crystal by its own method. Runs on elements and free atoms, which many crystals share, are mostly left out too. Machines differ, so like runs' times can differ severalfold. K-points are counted before symmetry."], "caution": "Some of these results are doubtful; see the notes after them.", "calculated": {"the local density approximation": [{"method": "LDA", "program": "our DFT code", "notes": ["The ground state's runs didn't search the filling of the open d or f shell, so a state of lower energy, perhaps with a gap, may have been missed."], "values": {"volume": 6.99}, "magnetic_order": "ferromagnetic", "vCPU_hours": 25, "longest_run": "Our DFT code, LDA single point (112 atoms, 128 k-points, spin-polarised): 11 min on 16 vCPUs (AMD EPYC)"}], "GGAs": [{"method": "BLYP", "program": "our DFT code", "values": {"volume": 8.14}, "magnetic_order": "ferromagnetic, undecided", "vCPU_hours": 15, "longest_run": "Our DFT code, BLYP relaxation (56 atoms, 48 k-points, spin-polarised, 8 steps): 4.3 min on 16 vCPUs (Intel Xeon)"}, {"method": "PBE", "program": "our DFT code", "values": {"volume": 7.8}, "magnetic_order": "ferromagnetic", "vCPU_hours": 14, "longest_run": "Our DFT code, PBE single point (112 atoms, 48 k-points, spin-polarised): 4.5 min on 16 vCPUs (Intel Xeon)"}, {"method": "PBEsol", "program": "our DFT code", "notes": ["The ground state's runs didn't search the filling of the open d or f shell, so a state of lower energy, perhaps with a gap, may have been missed."], "values": {"volume": 7.33}, "magnetic_order": "ferromagnetic", "vCPU_hours": 24, "longest_run": "Our DFT code, PBEsol relaxation (56 atoms, 240 k-points, spin-polarised, 2 steps): 7.7 min on 16 vCPUs (Intel Xeon)"}, {"method": "revPBE", "program": "our DFT code", "values": {"volume": 8.13}, "magnetic_order": "ferromagnetic, undecided", "vCPU_hours": 20, "longest_run": "Our DFT code, revPBE relaxation (112 atoms, 3×3×3 k-mesh, spin-polarised, 7 steps): 5.4 min on 16 vCPUs (AMD EPYC)"}, {"method": "RPBE", "program": "our DFT code", "values": {"volume": 8.26}, "magnetic_order": "ferrimagnetic, undecided", "vCPU_hours": 25, "longest_run": "Our DFT code, RPBE relaxation (112 atoms, 60 k-points, spin-polarised, 2 steps): 9.8 min on 16 vCPUs (AMD EPYC)"}, {"method": "PBEsol, at 300 K with vibrations, on the crystal relaxed again in that", "program": "Our DFT code; the learned potential PET-OMat", "relaxed_again_from": "r²SCAN", "calculation": "quasi-harmonic phonons", "magnetic_order_of_its_ground_state": "ferrimagnetic, undecided", "notes": ["Learned potentials only chose its wavevectors and screened its stability."], "values": {"volume": 7.42}, "details": {"volume": "and 7.33 without them"}, "vCPU_hours": 239, "longest_run": "Our DFT code, PBEsol single point (112 atoms, 40 k-points, spin-polarised): 10 min on 16 vCPUs (AMD EPYC)"}], "GGAs with dispersion forces": [{"method": "optB86b-vdW", "program": "VASP 6.6.1", "values": {"volume": 7.53}, "magnetic_order": "ferromagnetic, undecided"}, {"method": "optB88-vdW", "program": "VASP 6.6.1", "values": {"volume": 7.65}, "magnetic_order": "ferromagnetic, undecided"}, {"method": "PBE+D3", "program": "our DFT code", "caution": "Some of these results are doubtful; see the notes after them.", "values": {"volume": 7.56}, "magnetic_order": "ferromagnetic", "vCPU_hours": 17, "longest_run": "Our DFT code, PBE+D3 single point (112 atoms, 48 k-points, spin-polarised): 7.3 min on 16 vCPUs (Intel Xeon)"}, {"method": "revPBE+D3", "program": "our DFT code", "caution": "Some of these results are doubtful; see the notes after them.", "values": {"volume": 7.58}, "magnetic_order": "ferromagnetic, undecided", "vCPU_hours": 15, "longest_run": "Our DFT code, revPBE+D3 single point (56 atoms, 128 k-points, spin-polarised): 4.3 min on 16 vCPUs (Intel Xeon)"}, {"method": "rVV10", "program": "VASP 6.6.1", "values": {"volume": 7.8}, "magnetic_order": "ferrimagnetic, undecided"}, {"method": "vdW-DF-cx", "program": "VASP 6.6.1", "values": {"volume": 7.44}, "magnetic_order": "ferromagnetic, undecided"}, {"method": "vdW-DF2", "program": "VASP 6.6.1", "values": {"volume": 8.3}, "magnetic_order": "ferrimagnetic, undecided"}, {"method": "vdW-DF3-opt2", "program": "VASP 6.6.1", "values": {"volume": 7.51}, "magnetic_order": "ferromagnetic, undecided"}], "meta-GGAs": [{"method": "LAK", "program": "VASP 6.6.1", "values": {"volume": 7.8}, "magnetic_order": "ferrimagnetic, undecided"}, {"method": "MS2", "program": "VASP 6.6.1", "values": {"volume": 7.06}, "magnetic_order": "none, undecided"}, {"method": "revTPSS", "program": "VASP 6.6.1", "values": {"volume": 7.68}, "magnetic_order": "ferrimagnetic, undecided"}, {"method": "r²SCAN", "program": "our DFT code", "values": {"volume": 7.53}, "magnetic_order": "ferrimagnetic, undecided", "vCPU_hours": 30, "longest_run": "Our DFT code, r²SCAN single point (112 atoms, 60 k-points, spin-polarised): 14 min on 16 vCPUs (Intel Xeon)"}, {"method": "r²SCAN", "program": "VASP 6.6.1", "values": {"volume": 7.54}, "magnetic_order": "ferrimagnetic, undecided"}, {"method": "r²SCAN+D3", "program": "our DFT code", "caution": "Some of these results are doubtful; see the notes after them.", "values": {"volume": 7.43}, "magnetic_order": "ferrimagnetic, undecided", "vCPU_hours": 36, "longest_run": "Our DFT code, r²SCAN+D3 relaxation (112 atoms, 3×3×3 k-mesh, spin-polarised, 7 steps): 15 min on 16 vCPUs (AMD EPYC)"}, {"method": "r²SCAN+D4", "program": "our DFT code", "values": {"volume": 7.45}, "magnetic_order": "ferrimagnetic, undecided", "vCPU_hours": 34, "longest_run": "Our DFT code, r²SCAN+D4 relaxation (112 atoms, 60 k-points, spin-polarised, 2 steps): 16 min on 16 vCPUs (Intel Xeon)"}, {"method": "r²SCAN+rVV10", "program": "our DFT code", "values": {"volume": 7.42}, "magnetic_order": "ferrimagnetic, undecided", "vCPU_hours": 25, "longest_run": "Our DFT code, r²SCAN+rVV10 relaxation (112 atoms, 60 k-points, spin-polarised, 2 steps): 9.0 min on 16 vCPUs (Intel Xeon)"}, {"method": "r²SCAN, at 300 K with vibrations", "program": "Our DFT code; the learned potential PET-OMat", "structure_from": "r²SCAN", "calculation": "quasi-harmonic phonons", "magnetic_order_of_its_ground_state": "ferrimagnetic, undecided", "notes": ["Learned potentials only chose its wavevectors and screened its stability."], "values": {"volume": 7.65}, "details": {"volume": "and 7.53 without them"}, "vCPU_hours": 404, "longest_run": "Our DFT code, r²SCAN single point (112 atoms, 36 k-points, spin-polarised): 22 min on 16 vCPUs (Intel Xeon)"}], "functionals with a Hubbard U": [{"method": "PBE+U", "program": "our DFT code", "values": {"volume": 7.87}, "magnetic_order": "ferrimagnetic, undecided", "vCPU_hours": 14, "longest_run": "Our DFT code, PBE+U search for the lowest filling of the orbitals (56 atoms, 8 k-points, spin-polarised, light settings): 9.8 min on 4 vCPUs (AMD EPYC)"}, {"method": "r²SCAN+U", "program": "our DFT code", "values": {"volume": 7.58}, "magnetic_order": "ferrimagnetic, undecided", "vCPU_hours": 23, "longest_run": "Our DFT code, r²SCAN+U single point (112 atoms, 64 k-points, spin-polarised): 7.3 min on 16 vCPUs (AMD EPYC)"}], "hybrid functionals": [{"method": "B3LYP", "program": "our DFT code", "values": {"volume": 7.88}, "magnetic_order": "ferrimagnetic, undecided", "vCPU_hours": 106, "longest_run": "Our DFT code, B3LYP single point (56 atoms, 16 k-points, spin-polarised): 78 min on 16 vCPUs (Intel Xeon)"}, {"method": "HSE06", "program": "our DFT code", "values": {"volume": 7.62}, "magnetic_order": "ferrimagnetic, undecided", "vCPU_hours": 97, "longest_run": "Our DFT code, HSE06 single point (56 atoms, 16 k-points, spin-polarised): 67 min on 16 vCPUs (Intel Xeon)"}, {"method": "HSE06+D3", "program": "our DFT code", "caution": "Some of these results are doubtful; see the notes after them.", "values": {"volume": 7.4}, "magnetic_order": "ferrimagnetic, undecided", "vCPU_hours": 105, "longest_run": "Our DFT code, HSE06+D3 single point (56 atoms, 16 k-points, spin-polarised): 1.9 h on 16 vCPUs (AMD EPYC)"}, {"method": "HSEsol", "program": "our DFT code", "values": {"volume": 7.29}, "magnetic_order": "ferrimagnetic, undecided", "vCPU_hours": 502, "longest_run": "Our DFT code, HSEsol relaxation (56 atoms, 16 k-points, spin-polarised, 7 steps): 6.3 h on 16 vCPUs (Intel Xeon)"}, {"method": "PBE0", "program": "our DFT code", "values": {"volume": 7.61}, "magnetic_order": "ferrimagnetic, undecided", "vCPU_hours": 120, "longest_run": "Our DFT code, PBE0 single point (56 atoms, 16 k-points, spin-polarised): 1.8 h on 16 vCPUs (Intel Xeon)"}, {"method": "r²SCAN0", "program": "our DFT code", "values": {"volume": 7.46}, "magnetic_order": "ferrimagnetic, undecided", "vCPU_hours": 118, "longest_run": "Our DFT code, r²SCAN0 single point (56 atoms, 16 k-points, spin-polarised): 1.9 h on 16 vCPUs (Intel Xeon)"}, {"method": "r²SCANh", "program": "our DFT code", "values": {"volume": 7.51}, "magnetic_order": "ferrimagnetic, undecided", "vCPU_hours": 114, "longest_run": "Our DFT code, r²SCANh single point (56 atoms, 16 k-points, spin-polarised): 2.0 h on 16 vCPUs (Intel Xeon)"}]}, "without_a_value": [{"methods": ["AM05 in VASP", "BEEF-vdW in VASP"], "why": "It gave no result. It was stopped before it finished."}, {"methods": ["SCAN in VASP"], "why": "Our set-up doesn't run it."}, {"methods": ["OFR2 in VASP"], "why": "Our set-up doesn't run it."}, {"methods": ["AFQMC on the volume, on r²SCAN in our DFT code"], "why": "Our set-up doesn't run it: As it's set up here, AFQMC walks closed shells at one k-point, so it takes only an insulator without moments, and this crystal isn't one."}], "notes_on_the_results": {"notes": ["The starting structure is one from the Crystallography Open Database (Ross et al., American Mineralogist, 1988), to which we added H by geometry, with 56 atoms in the primitive cell."], "notes_on_several_methods": [{"methods": "all", "note": "Its relaxed structure has space group P-1."}, {"methods": ["PBE+D3", "revPBE+D3", "r²SCAN+D3", "HSE06+D3"], "note": "D3's coefficients change steeply with this crystal's size, which may have given it a false cell, energy, modulus or magnetic order."}]}}